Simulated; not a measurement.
{"formula": "Zr2NiIr3Si4", "space_group": "P-4m2", "property": "orbital make-up of the electronic states", "method": {"name": "r²SCAN, with Löwdin's projections of the states", "program": "our DFT code", "known_error": "In our tests on 61 crystals, our DFT code and VASP agreed within 0.05 eV on a centre and 1 point on a share nine times in ten, but another choice of orbitals often changes a share by 10 to 60% of itself, and typically moves a centre by 0.1 eV, or by 0.3 for an early metal's d and 0.7 for a metal's p."}, "notes": ["Our DFT code projects the states on free atoms' orbitals, made orthogonal by Löwdin's method, and our own script averages over energy, so counts and shares are approximate.", "A shell's centre is the mean energy of the middle 80% of its filled states, over all its element's atoms, and its marks are the means around their 10% and 90% points. Its count includes its share of the bonds, so a formally empty shell has one too.", "Energies are from the Fermi level, and states are counted down to −12 eV, or −17 for Zr 4d and Si 3p. A shell may have gaps between its marks, so its centre is a mean and needn't be a level. Weight in a distant band can pull a mark far out, and the centre too.", "Densities of states are of both spins, and are converged to about 5%, except beside narrow peaks and in dips. Those at the Fermi level are averaged over about 0.1 eV, so beside a steep edge they take in its tail.", "The rest of the states lies in shells that aren't named, such as most elements' outer s, or in no orbital, as between the atoms. Most metals' empty p shells aren't projected on, so their neighbours' counts and shares take in part of that weight.", "These states are calculated without spin–orbit coupling, which would split Ir 5d."], "values": {"filled_shells": {"Zr 4d": {"electrons_per_atom": 3.0, "centre_eV": -2.56, "lower_mark_eV": -6.8, "upper_mark_eV": -0.4}, "Ni 3d": {"electrons_per_atom": 8.8, "centre_eV": -2.59, "lower_mark_eV": -4.4, "upper_mark_eV": -1.4}, "Ir 5d": {"electrons_per_atom": 8.1, "centre_eV": -3.75, "lower_mark_eV": -6.3, "upper_mark_eV": -1.5}, "Si 3p": {"electrons_per_atom": 2.9, "centre_eV": -4.47, "lower_mark_eV": -7.8, "upper_mark_eV": -0.9}}, "states_at_the_fermi_level_per_eV_per_atom": 0.43, "mean_states_per_eV_per_atom_in_ranges_from_the_fermi_level": {"−1.5 to 0 eV": 0.56, "−0.3 to 0 eV": 0.39, "0 to 0.3 eV": 0.51, "0 to 1.5 eV": 0.45}, "shares_at_the_fermi_level_percent": {"Zr 4d": 32, "Ir 5d": 25, "Si 3p": 21, "Ni 3d": 11, "the rest": 10}, "states_at_the_fermi_level_per_eV_per_atom_of_its_element": {"Zr 4d": 0.69, "Ni 3d": 0.48, "Ir 5d": 0.36, "Si 3p": 0.22}}, "structure": {"cell": {"a": 3.833, "c": 10.382}, "sites": [["Zr", "2g", 0, 0.5, 0.2283], ["Ni", "1a", 0, 0, 0], ["Ir", "1b", 0.5, 0.5, 0], ["Ir", "2g", 0, 0.5, 0.6384], ["Si", "1c", 0.5, 0.5, 0.5], ["Si", "1d", 0, 0, 0.5], ["Si", "2g", 0, 0.5, 0.8643]], "relaxed_in": "r²SCAN", "starting_structure": "a calculated one from the Alexandria database"}, "ground_state": {"method": "r²SCAN", "program": "our DFT code", "energy_above_hull_meV_per_atom": 48, "magnetic_order": "none"}, "notes_on_the_results": {"notes": ["Within 1.5 eV of the Fermi level the density of states, per eV and atom and averaged over about 0.1 eV, is highest (0.71) at −0.75 eV. Within 1.5 eV of the Fermi level it is lowest (0.26) at the upper end of that range."]}, "run_times": {"this_property": ["Our DFT code, r²SCAN single point with density of states (10 atoms, 324 k-points, 2,023-point k-mesh for the density of states): 24 s on 16 vCPUs (AMD EPYC)."]}}